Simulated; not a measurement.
{"formula": "C30H16Cl2CuN4O4", "space_group": "P-1", "property": "effective masses", "method": {"name": "r²SCAN+rVV10 without spin–orbit coupling or phonons, as the bare bands' conductivity masses, averaged over each edge's carriers at 300 K", "program": "The DFT code and BoltzTraP2 26.3.1"}, "notes": ["A carrier's mass is the harmonic mean over directions.", "The distance to the next band is the least at one k-point, among the states within 0.1 eV of the edge.", "A density-of-states mass is that of one band with both spins which would hold as many carriers.", "The moments are held in their order, which a real crystal may have lost at 300 K. Another order, even of nearly the same energy, can halve or double a heavy mass.", "Values are capped at 50 mₑ. A heavier mass is only rough, and the interpolation's noise can make it far too light.", "Coordinates of k are in the reciprocal axes of the conventional cell.", "The remaining notes are on the crystal's structure and ground state.", "r²SCAN binds monovalent Cu in halides too weakly against divalent Cu and the metal, by 0.3 to 0.5 eV for each Cu atom in our tests against measurement. So it makes the real CuCl, CuBr and CuI unstable, and halides with less Cu too stable.", "Without a U, the gap in r²SCAN+rVV10 of a compound with moments on an open d shell can be several times too narrow.", "r²SCAN+rVV10 can choose the wrong magnetic order, or give one to a crystal that really has none."], "caution": "Some of these results are doubtful; see the notes after them.", "values": {"electron_mass_mₑ": 6.1, "electron_masses_by_direction_mₑ": {"along b": 2.1, "at 6° from [10−1]": "over 50", "at 15° from [101]": "over 50"}, "electron_density_of_states_mass_mₑ": 8.5, "effective_density_of_conduction_states_at_300_K_per_cm3": 6.2e+20, "conduction_bottom_at": "zone-boundary point k = (0.5, 0, −0.5)", "distance_to_the_next_conduction_band_of_its_spin_eV": 0.0, "distance_to_the_conduction_bottom_of_the_other_spin_eV": 0.01, "hole_mass_mₑ": 21, "hole_masses_by_direction_mₑ": {"at 2° from c": 8.8, "at 11° from the normal to the bc plane": 47, "at 4° from the normal to the ac plane": "over 50"}, "hole_density_of_states_mass_mₑ": 6.4, "effective_density_of_valence_states_at_300_K_per_cm3": 4.1e+20, "valence_top_at": "zone-boundary point k = (0, 0, 0.5)", "distance_to_the_next_valence_band_of_its_spin_eV": 0.26, "distance_to_the_valence_top_of_the_other_spin_eV": 0.3}, "structure": {"cell": {"a": 7.595, "b": 8.693, "c": 9.386, "alpha": 89.76, "beta": 105.27, "gamma": 97.3}, "sites": [["N", "2i", 0.1123, 0.0574, 0.8277], ["N", "2i", 0.2933, 0.2577, 0.7384], ["H", "2i", 0.0462, 0.4004, 0.4335], ["H", "2i", 0.0601, 0.2259, 0.231], ["H", "2i", 0.1548, 0.6851, 0.4006], ["H", "2i", 0.2523, 0.6509, 0.0267], ["H", "2i", 0.3236, 0.9493, 0.4307], ["H", "2i", 0.4235, 0.2385, 0.2802], ["H", "2i", 0.4511, 0.8416, 0.9194], ["H", "2i", 0.5146, 0.4886, 0.6227], ["Cu", "1a", 0, 0, 0], ["C", "2i", 0.0243, 0.8107, 0.6955], ["C", "2i", 0.0341, 0.7137, 0.582], ["C", "2i", 0.1244, 0.959, 0.7154], ["C", "2i", 0.1447, 0.7617, 0.4883], ["C", "2i", 0.1756, 0.3271, 0.9313], ["C", "2i", 0.1913, 0.1981, 0.8311], ["C", "2i", 0.232, 0.0096, 0.6177], ["C", "2i", 0.2421, 0.9093, 0.5056], ["C", "2i", 0.2742, 0.4639, 0.8848], ["C", "2i", 0.3098, 0.6158, 0.9398], ["C", "2i", 0.3251, 0.1688, 0.626], ["C", "2i", 0.3475, 0.4192, 0.7708], ["C", "2i", 0.4205, 0.722, 0.8791], ["C", "2i", 0.4572, 0.5233, 0.7093], ["C", "2i", 0.4918, 0.6762, 0.7659], ["O", "2i", 0.0933, 0.3092, 0.0265], ["O", "2i", 0.4148, 0.2249, 0.5442], ["Cl", "2i", 0.2762, 0.9463, 0.1366]], "relaxed_in": "r²SCAN+rVV10", "starting_structure": "a measured one from the Crystallography Open Database"}, "ground_state": {"method": "r²SCAN+rVV10", "program": "dft", "energy_above_hull_meV_per_atom": 259, "magnetic_order": "ferromagnetic", "kind_of_order_is_decided_in_this_method": false}, "notes_on_the_results": {"notes": ["The conduction band comes within 0.02 eV of its bottom at the zone-boundary point k = (0, 0, 0.5) too.", "Electrons, whose edge lies at the zone-boundary point k = (0.5, 0, −0.5): 2.15 mₑ along b, 66 at 6° from [10−1] and 84 at 15° from [101], with a harmonic mean of 6.10. Their band comes within 0.02 eV of that edge at the zone-boundary point k = (0, 0, 0.5), where the gap counts as direct. Their density-of-states mass, that of one band with both spins which would hold as many carriers as all their valleys do, is 8.46 mₑ. At the edge's own wavevector, the next band of its spin lies 0.12 eV higher. Among the states within 0.1 eV of the edge, that vertical distance falls to zero. The other spin's edge lies about 0.01 eV higher.", "Holes, whose edge lies at the zone-boundary point k = (0, 0, 0.5): 8.80 mₑ at 2° from c, 47.3 at 11° from the normal to the bc plane and 160 at 4° from the normal to the ac plane, with a harmonic mean of 21.3. Their density-of-states mass, that of one band with both spins which would hold as many carriers as all their valleys do, is 6.42 mₑ. At the edge's own wavevector, the next band of its spin lies 0.48 eV lower. Among the states within 0.1 eV of the edge, that vertical distance falls to about 0.26 eV. The other spin's edge lies about 0.30 eV lower.", "HSE06 puts the valence top at zone-boundary point k = (0.5, 0, −0.5), so the holes' masses may differ from these.", "The remaining notes are on the crystal's structure and ground state.", "Its volume ends 5% smaller than in the measured structure from which it began. The calculation leaves out thermal and zero-point expansion.", "The magnetic order is undecided, since the lowest states are too close to rank with confidence. The spins lie 7.6 Å or more apart and hardly couple, so they would be paramagnetic at all but the lowest temperatures."], "on_the_method": {"known_error": "We have no test on magnets or on crystals of molecules or on bands as narrow as its electrons' and holes', whose masses depend strongly on the functional, and whose real carriers often hop as small polarons."}}, "run_times": {"this_property": ["r²SCAN+rVV10 single point with band energies, 5 runs (57 atoms, 80 k-points, spin-polarised): from 99 s (bands at 50 k-points) to 4.6 min (bands at 320 k-points) on 16 vCPUs (Intel Xeon), summing to 17 min.", "BoltzTraP2, band interpolation and Boltzmann transport (57 atoms, 9 bands, 583 irreducible k-points): 5 s on 4 vCPUs (AMD EPYC).", "Together these used 4.5 vCPU-hours."]}}